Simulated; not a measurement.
{"formula": "Sc5Mg4Ga", "space_group": "P4/mmm", "property": "electric field gradients and quadrupole couplings", "method": {"name": "r²SCAN", "program": "dft", "known_error": "In our tests on 74 crystals, none a known magnet or with a U, 83 quadrupole couplings lay typically 10% from the measured ones, but small ones can be far off, and in four salts with nearly degenerate d orbitals Fe's Mössbauer splittings were mostly 1.6 to 3 times too large."}, "notes": ["The gradients are for atoms at rest. Vzz is the tensor's principal value of largest size. A coupling is the size of eQVzz/h, for the isotope's tabulated quadrupole moment Q (Stone, IAEA, INDC(NDS)-0833, 2021). A site's number counts its element's sites in the structure's order."], "caution": "Some of these results are doubtful; see the notes after them.", "values": {"sites": {"Sc1": {"Vzz_1e21_V_per_m2": 0.56, "asymmetry": 0.0, "isotope": "45Sc", "quadrupole_coupling_size_MHz": 3.0, "highest_NQR_line_MHz": 0.644}, "Sc2": {"Vzz_1e21_V_per_m2": 0.49, "asymmetry": 0.09, "isotope": "45Sc", "quadrupole_coupling_size_MHz": 2.59, "highest_NQR_line_MHz": 0.554}, "Sc3": {"Vzz_1e21_V_per_m2": -0.43, "asymmetry": 0.16, "isotope": "45Sc", "quadrupole_coupling_size_MHz": 2.26, "highest_NQR_line_MHz": 0.484}, "Mg1": {"Vzz_1e21_V_per_m2": 0.02}, "Mg2": {"Vzz_1e21_V_per_m2": 0.5, "asymmetry": 0.02, "isotope": "25Mg", "quadrupole_coupling_size_MHz": 2.4, "highest_NQR_line_MHz": 0.72}, "Ga": {"Vzz_1e21_V_per_m2": -2.88, "asymmetry": 0.07, "Vzz_axis": "along c", "isotope": "69Ga", "quadrupole_coupling_size_MHz": 11.9, "highest_NQR_line_MHz": 5.97}}}, "structure": {"cell": {"a": 3.515, "c": 17.989}, "sites": [["Sc", "1a", 0, 0, 0], ["Sc", "2g", 0, 0, 0.2073], ["Sc", "2g", 0, 0, 0.4126], ["Mg", "2h", 0.5, 0.5, 0.1037], ["Mg", "2h", 0.5, 0.5, 0.3086], ["Ga", "1d", 0.5, 0.5, 0.5]], "relaxed_in": "r²SCAN", "starting_structure": "a calculated one from the Alexandria database"}, "ground_state": {"method": "r²SCAN", "program": "dft", "energy_above_hull_meV_per_atom": 22, "magnetic_order": "ferrimagnetic", "kind_of_order_is_decided_in_this_method": false}, "notes_on_the_results": {"notes": ["By Löwdin's projections, Ga's p orbital along the axis of Vzz holds 1.10 electrons, and the two across it 0.87 each on average. These counts move charge from anions to cations, so they compare only between sites with like neighbours, and to about 0.03 electron. In our tests such counts followed large changes of a gradient, but not always those of about 10%.", "At Sc1, Sc2, Sc3, Mg1 and Mg2, a coarser mesh of k-points may change the gradient by up to a quarter, or by 0.04 × 10²¹ V/m² where it is small.", "At Mg1 the asymmetry comes out as 0.11, and 25Mg's coupling and highest NQR line as 0.096 and 0.029 MHz. Only Vzz is given as a value, and it shows only that the gradient is near zero, since in a metal so small a one may be mostly the k-mesh's noise.", "The gradients are those of the magnetic state, whose order, uneven filling of the orbitals or slight distortion can give a site a gradient or an asymmetry that the structure's symmetry forbids. Where it makes a site's atoms differ, the largest is given. Vzz runs from −0.43 to −0.37 at Sc3. An NQR line leaves out the hyperfine field of that order, which would split it.", "The remaining notes are on the crystal's structure and ground state.", "The magnetic order is undecided, since the lowest states are too close to rank with confidence. DFT often gives a metal weak moments that the real one lacks, so this one's may not be real."]}, "run_times": {"this_property": ["r²SCAN single point with electric field gradients, 2 runs (20 atoms, spin-polarised): 95 s (200 k-points) and 1.8 min (432 k-points) on 16 vCPUs (AMD EPYC).", "r²SCAN single point (20 atoms, 200 k-points, spin-polarised): 1.9 min on 16 vCPUs (AMD EPYC).", "Together these used 85 vCPU-minutes."]}}